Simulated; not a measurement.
{"formula": "Ni6SnSe2", "space_group": "I4mm", "property": "plasma frequency and Fermi velocity", "method": {"name": "r²SCAN", "program": "The DFT code and BoltzTraP2 26.3.1", "known_error": "In our tests on 28 metals, its plasma frequencies missed the measured ones by 13% in the median and were mostly too high, most of all in the magnets Fe and FeSn, at 1.7 and 2.6 times the measured."}, "notes": ["BoltzTraP2 interpolated the bands from 1675 irreducible k-points. The sums over the Fermi surface are at 300 K, without spin–orbit coupling. The plasma frequency is Drude's, unscreened. All electrons are taken to have one mean free path λ, which isn't calculated. Correlations that make electrons heavier are left out.", "These are the figures of the magnetic order that is given, and can change much with that order."], "caution": "The crystal's structure or ground state is in some doubt; see the notes after the results.", "values": {"plasma_frequency_eV": 2.34, "rms_fermi_velocity_1e5_m_per_s": 2.43, "resistivity_times_mean_free_path_1e-16_ohm_m2": 24.1, "lowest_plasma_frequency_eV": 1.19, "highest_plasma_frequency_eV": 2.74, "resistivity_times_mean_free_path_along_best_axis_1e-16_ohm_m2": 17.8, "resistivity_times_mean_free_path_along_worst_axis_1e-16_ohm_m2": 84.0, "spin_polarisation_of_current_percent": 6}, "structure": {"cell": {"a": 3.666, "c": 18.564}, "sites": [["Ni", "2a", 0, 0, 0], ["Ni", "2a", 0, 0, 0.2988], ["Ni", "4b", 0, 0.5, 0.0999], ["Ni", "4b", 0, 0.5, 0.3987], ["Sn", "2a", 0, 0, 0.4986], ["Se", "2a", 0, 0, 0.176], ["Se", "2a", 0, 0, 0.8156]], "relaxed_in": "r²SCAN", "starting_structure": "a calculated one from the Materials Project"}, "ground_state": {"method": "r²SCAN", "program": "dft", "energy_above_hull_meV_per_atom": 48, "magnetic_order": "ferrimagnetic", "kind_of_order_is_decided_in_this_method": false}, "notes_on_the_results": {"notes": ["The plasma frequency is 2.74 eV in the ab plane and 1.19 along c, with a root mean square of 2.34.", "The resistivity times λ is 17.8 × 10⁻¹⁶ Ω m² in the ab plane and 84.0 along c, with a harmonic mean of 24.1.", "The mean plasma frequency is 1.70 eV for the majority spin and 1.60 eV for the minority spin, which add in squares. In these sums the two spins have 0.32 and 0.18 states per eV and atom, with root-mean-square velocities of 2.20 and 2.78 × 10⁵ m/s. With one relaxation time, the current's spin polarisation is 6%, in favour of the majority spin.", "The remaining notes are on the crystal's structure and ground state.", "The magnetic order is undecided, since the lowest states are too close to rank with confidence. DFT often gives a metal weak moments that the real one lacks, so this one's may not be real."]}, "run_times": {"this_property": ["r²SCAN single point with band energies, 14 runs (18 atoms, 400 k-points, spin-polarised): from 1.8 min (bands at 104 k-points) to 3.4 min (bands at 320 k-points) on 16 vCPUs (AMD EPYC), summing to 36 min.", "BoltzTraP2, band interpolation and Boltzmann transport, 4 runs (18 atoms, 20 bands): from 5 s (104 irreducible k-points) to 21 s (1,675 irreducible k-points) on 4 vCPUs (Intel Xeon), summing to 38 s.", "Together these used 9.5 vCPU-hours."]}}